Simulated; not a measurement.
{"formula": "Hg2Ru2O7", "space_group": "Fd-3m", "property": "refractive index and optical absorption", "method": {"name": "r²SCAN by independent particles, moved to HSE06's gap, without excitons, local fields, phonons or spin–orbit coupling", "program": "dft"}, "notes": ["The remaining notes are on the crystal's structure and ground state.", "The ground state's band edges weren't searched for again with spin–orbit coupling, so its gap with that may be too wide. The ground state's two gaps alone don't show whether spin–orbit coupling has inverted the bands.", "The magnetic orders were compared without spin–orbit coupling, which is strong on Ru, and can change which is lowest.", "r²SCAN can choose the wrong magnetic order, or give one to a crystal that really has none."], "caution": "Some of these results are doubtful; see the notes after them.", "values": {"refractive_index_at_589_nm": null, "onset_of_direct_absorption_at_1_per_μm_eV": null}, "structure": {"origin_choice": 2, "cell": {"a": 10.225}, "sites": [["Hg", "16c", 0, 0, 0], ["Ru", "16d", 0.5, 0.5, 0.5], ["O", "8a", 0.125, 0.125, 0.125], ["O", "48f", 0.4333, 0.125, 0.125]], "relaxed_in": "r²SCAN", "starting_structure": "a measured one from the Crystallography Open Database"}, "ground_state": {"method": "r²SCAN", "program": "dft", "energy_above_hull_meV_per_atom": 0, "magnetic_order": "antiferromagnetic"}, "notes_on_the_results": {"notes": ["The unshifted direct gap is under 0.15 eV. The dipoles grow as one over that gap, and a shift doesn't shrink them, so the absorption near the edge can be far too high. So none of the figures in these notes is given as a value.", "Optical spectrum by independent particles, in the DFT code with r²SCAN, without excitons, local fields, phonons or spin–orbit coupling. Every transition is moved up by 1.14 eV, which makes the least direct gap 1.22 eV, as in HSE06. The band gap in HSE06 is 1.09 eV, and without phonons nothing is absorbed between the two.", "The transition across r²SCAN's least direct gap is forbidden or nearly so: its Kane energy 2|p|²/m is under 0.01 eV. The first one at that point whose mean Kane energy is 1 eV or more lies 2.31 eV higher.", "Averaged over polarisations, absorption reaches 1 per μm (10⁴ cm⁻¹) at 1.52 eV, which is 0.43 eV above the band gap of 1.09 eV, and 10 per μm at 1.91 eV. At 589 nm (2.10 eV) it is 30 per μm. Direct absorption that is under 1 per μm, but can still matter in a thick piece, begins at the least direct gap of 1.22 eV.", "Some polarisation reaches 1 per μm at 1.23 eV, and at 1.52 eV all of them do, a spread of 0.29 eV. In between, the strongest absorption falls back to 1.0 per μm, at 1.48 eV.", "Up to 8 eV, the mean ε₂, smoothed by 0.1 eV, has peaks of 18 at 2.3 eV and 6.6 at 5.8 eV.", "With the ions held, the mean permittivity is 12.01 in the static limit, for a long-wave index of 3.47 and a birefringence of 0.048. At 589 nm the mean refractive index is 4.93, with a birefringence of 0.806. That photon's energy lies above the direct gap, so the index there is the real part of a complex one, and can change fast with the wavelength. The mean index doesn't rise from 656 nm to 486, where it is 4.71 and 3.80, so it has no Abbe number.", "Sunlight (AM1.5G) offers 44.4 mA/cm² above the band gap of 1.09 eV, of which a film 500 nm thick on a mirror, with no reflection at its front, absorbs 31.4 by direct transitions. With only the radiative loss of a perfect absorber with that gap, the film's efficiency would be 22.8%.", "The shift exceeds the gap that it corrects, so the strength of the absorption near the edge is uncertain. In a magnet one shift for all transitions is crude, and those within an ion's own shell, which colour many such crystals, are missing. Its magnetic order, with its orbitals, has less symmetry than the given structure, and so adds to any difference between polarisations. Domains, or warmth, would average that part out. If p, d or f levels of Hg form a band edge, spin–orbit coupling mixes them, which can brighten a weak or forbidden transition, though not one that parity forbids, and can shrink the spread between polarisations.", "The order of its spins splits polarisations that the given structure makes alike, so the spread of the onsets is unsure, and the birefringence may owe something to that order.", "HSE06 can hold up moments and open a false gap in a compound of a 4d or 5d metal that is really a metal, as many ruthenates and molybdates are.", "The remaining notes are on the crystal's structure and ground state.", "In its magnetic order, a distortion shifts atoms by up to 0.05 Å, which is averaged out in the structure that is given.", "Without a U, the gap in r²SCAN of a compound with moments on an open d shell can be several times too narrow."], "on_the_method": {"known_error": "Our tests don't cover a spectrum that fails its checks."}}, "run_times": {"this_property": ["HSE06 single point with band energies (44 atoms, 18 k-points, bands at 5 k-points, spin-polarised): 2.2 min on 32 vCPUs (AMD EPYC).", "r²SCAN single point with independent-particle optics (44 atoms, 245 k-points, 388 bands, k·p interpolation between the k-points, spin-polarised): 6.0 min on 16 vCPUs (AMD EPYC).", "r²SCAN single point with independent-particle optics (44 atoms, 245 k-points, 1 k-point for the optics, 90 empty bands, spin-polarised): 3.9 min on 16 vCPUs (AMD EPYC).", "Together these used 3.8 vCPU-hours."]}}